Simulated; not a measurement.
{"formula": "La5Si2Te", "space_group": "I4/mcm", "property": "relaxed structure and formation energy", "method": {"name": "r²SCAN", "program": "dft", "known_error": "On alloys and other crystals with few anions or none in our tests, it missed measured formation enthalpies by 0.05 eV per atom and volumes by 1.5% on average. Its competing phases and elements may have used any of our builds. Put on one zero, their energies agreed within 0.13 meV per atom in nine of ten, but about one magnetic run in fifty ended in another state."}, "notes": ["DFT took every step of the relaxation. No distortion of lower symmetry was looked for, except any that an order of spins or orbitals brings, so the crystal may be unstable against one.", "The values with spin–orbit coupling rest on a further run, with no atom moved and the spins started along c. All the others leave it out.", "The hull is built from a list of measured and predicted phases of these elements, in the same method. Most of those were relaxed by a learned potential and then loosely by DFT, which in a few left the potential's cell as it was.", "The states at the Fermi level are averaged over about 0.1 eV.", "A label such as La1 counts that element's sites, in the structure's order.", "The formation energy is relative to double hcp La, diamond Si and trigonal Te.", "Our list of phases has no other structure of this formula, so none was compared.", "r²SCAN can give a metal moments that are too large, or that the real one lacks, and can choose the wrong order."], "values": {"formation_energy_eV_per_atom": -0.888, "energy_above_hull_meV_per_atom": 42, "cohesive_energy_eV_per_atom": 4.8, "band_gap_eV": 0.0, "states_at_fermi_level_per_eV_per_atom": 0.67, "unenhanced_sommerfeld_coefficient_mJ_per_K2_per_mol_of_atoms": 1.58, "density_g_per_cm3": 6.04, "volume_Å3_per_atom": 30.2, "magnetic_order": "ferromagnetic", "kind_of_order_is_decided_in_this_method": true, "net_moment_μB_per_formula_unit": 2.63, "formation_energy_with_spin_orbit_eV_per_atom": -0.887, "band_gap_with_spin_orbit_eV": 0.0, "states_at_fermi_level_with_spin_orbit_per_eV_per_atom": 0.68, "dimensions_of_bonding": 3, "is_polar": false, "nearest_neighbours_Å": {"Si–Si": 2.71, "La–Si": 3.12, "La–Te": 3.43}, "neighbours": {"La1": "4 Si at 3.24 Å, 8 La at 3.62 Å and 2 Te at 3.68 Å", "La2": "3 Si (2 at 3.12 and 1 at 3.16 Å), 2 Te at 3.43 Å and 4 La (2 at 3.62, 1 at 3.80 and 1 at 3.89 Å)", "Si": "1 Si at 2.71 Å and 8 La (4 at 3.12, 2 at 3.16 and 2 at 3.24 Å)", "Te": "10 La (8 at 3.43 and 2 at 3.68 Å)"}, "lowest_mixture_of_other_formulas": [{"formula": "La5Si3", "space_group": "I4/mcm", "share_of_atoms": 0.5, "formation_energy_eV_per_atom": -0.676, "structure_is_from": "the Materials Project"}, {"formula": "La3SiTe2", "space_group": "Fddd", "share_of_atoms": 0.375, "formation_energy_eV_per_atom": -1.578, "structure_is_from": "Alexandria"}, {"formula": "La", "share_of_atoms": 0.125}], "energy_above_that_mixture_meV_per_atom": 42, "lower_form_from_a_second_start": {"space_group": "I4/mcm", "cell": {"a": 8.294, "c": 14.256}, "sites": [["La", "4c", 0, 0, 0], ["La", "16l", 0.153, 0.653, 0.1382], ["Si", "8h", 0.3503, 0.8503, 0], ["Te", "4a", 0, 0, 0.25]]}}, "structure": {"cell": {"a": 8.098, "c": 14.737}, "sites": [["La", "4c", 0, 0, 0], ["La", "16l", 0.1698, 0.6698, 0.1373], ["Si", "8h", 0.3817, 0.8817, 0], ["Te", "4a", 0, 0, 0.25]], "relaxed_in": "r²SCAN", "before_relaxation": {"source": "a calculated one from the Alexandria database", "space_group": "I4/mcm", "cell": {"a": 8.064, "c": 14.61}, "sites": [["La", "4c", 0, 0, 0], ["La", "16l", 0.1689, 0.6689, 0.1386], ["Si", "8h", 0.3797, 0.8797, 0], ["Te", "4a", 0, 0, 0.25]]}}, "notes_on_the_results": {"notes": ["Started from a learned potential's guess instead, DFT relaxes the crystal into another form, with space group I4/mcm and 30.65 Å³ per atom, which is 8 meV per atom lower, and which the energy above the hull doesn't count. That form is ferromagnetic, with moments of up to 0.31 μB within atomic spheres.", "Neighbours in that form: La1 has 4 Si at 3.16 Å, 2 Te at 3.56 Å and 8 La at 3.71 Å. La2 has 3 Si (1 at 3.04 and 2 at 3.19 Å), 2 Te at 3.53 Å and 5 La at 3.59 to 3.94 Å. Si has 8 La (2 at 3.04, 2 at 3.16 and 4 at 3.19 Å). Te has 10 La (8 at 3.53 and 2 at 3.56 Å). The shortest Si–Si distance is 3.51 Å.", "The other values and the later notes are of the crystal, and not of that form."]}, "run_times": {"relaxation_and_ground_state": ["The learned potential PET-MAD, first guess at the structure, which DFT may not use (16 atoms): 16 s on 4 vCPUs (AMD EPYC).", "r²SCAN single point, 4 runs (16 atoms): from 19 s (5×5×5 k-mesh, light settings) to 40 s (3×3×3 k-mesh, spin-polarised) on 4 vCPUs (AMD EPYC), summing to 1.9 min.", "r²SCAN single point, 31 runs (spin-polarised): from 20 s (16 atoms, 5×5×5 k-mesh, light settings) to 7.6 min (32 atoms, 128 k-points) on 16 vCPUs (AMD EPYC), summing to 33 min.", "r²SCAN relaxation, 9 runs (spin-polarised): from 17 s (16 atoms, 32 k-points, 3 steps) to 15 min (32 atoms, 50 k-points, 6 steps) on 16 vCPUs (AMD EPYC), summing to 42 min.", "r²SCAN single point with band energies (16 atoms, 200 k-points, bands at 61 k-points, spin-polarised): 60 s on 16 vCPUs (AMD EPYC).", "r²SCAN single point with density of states (16 atoms, 75 k-points, 600-point k-mesh for the density of states, spin-polarised): 39 s on 16 vCPUs (AMD EPYC).", "r²SCAN+SOC single point with density of states (16 atoms, 75 k-points, 600-point k-mesh for the density of states): 2.9 min on 16 vCPUs (AMD EPYC).", "Together these used 21 vCPU-hours."]}}